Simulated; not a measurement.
{"formula": "Ag2CdSiO4", "space_group": "I-4", "property": "lattice thermal conductivity", "of": {"temperature_K": 300}, "method": {"name": "harmonic phonons by finite displacements in r²SCAN", "program": "Our DFT code for the forces and phonopy 4.13 for the interpolation, with our own scripts for the force constants and sums", "known_error": "In our tests of r²SCAN, 11 of 136 crystals with a measured structure had an imaginary mode, and in 7 crystals whose lowest mode was at 20i to 73i cm⁻¹, VASP's lay within 9 cm⁻¹ of it."}, "notes": ["Wavevectors q are in the reciprocal axes of the conventional cell.", "The remaining notes are on the crystal's structure and ground state.", "r²SCAN puts Cu's and Ag's filled d levels too high, so such a compound's gap is typically 0.8 to 1.5 eV too narrow, and can close."], "caution": "Some of these results are doubtful; see the notes after them.", "values": {"conductivity_W_per_m_K": null}, "structure": {"cell": {"a": 5.837, "c": 6.243}, "sites": [["Ag", "2a", 0, 0, 0], ["Ag", "2c", 0, 0.5, 0.25], ["Cd", "2b", 0, 0, 0.5], ["Si", "2d", 0, 0.5, 0.75], ["O", "8g", 0.1512, 0.3277, 0.5978]], "relaxed_in": "r²SCAN", "starting_structure": "a calculated one from the Alexandria database"}, "ground_state": {"method": "r²SCAN", "program": "our DFT code", "energy_above_hull_meV_per_atom": 73, "magnetic_order": "none"}, "notes_on_the_results": {"notes": ["No conductivity was calculated, since the Boltzmann equation needs every phonon to be real.", "With so small a gap the electrons are smeared by 0.15 eV, as a metal's are, which can put some of them across it.", "There are imaginary modes at 3 of the 4 wavevectors that were calculated. The lowest calculated mode is 91i cm⁻¹ at the zone-boundary point q = (0, 0, 1). It has 91% of its kinetic energy on O. O moves furthest. So the crystal would distort at 0 K, unless zero-point motion prevents it. Heat can make such a structure stable, which harmonic phonons can't show."]}, "run_times": {"this_property": ["Our DFT code, r²SCAN single point (8 atoms, 864 k-points): 35 s on 4 vCPUs (AMD EPYC).", "Our DFT code, r²SCAN single point, 58 runs: from 18 s (8 atoms, 864 k-points) to 53 s (16 atoms, 432 k-points) on 16 vCPUs, summing to 34 min.", "phonopy, phonon spectrum and thermal properties from given force constants (8 atoms): 2 s on 4 vCPUs (Intel Xeon).", "phonopy, phonon density of states from given force constants (8 atoms): 1 s on 4 vCPUs (Intel Xeon).", "Together these used 9.1 vCPU-hours."]}}